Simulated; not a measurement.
{"formula": "MgNi3Si2", "space_group": "P6_3/mmc", "property": "electric field gradients and quadrupole couplings", "method": {"name": "r²SCAN", "program": "dft", "known_error": "In our tests on 74 crystals, 83 quadrupole couplings of various elements lay typically 10% from the measured ones, and within 25% four times in five, though small ones can be far off."}, "notes": ["The gradients are for atoms at rest. Vzz is the tensor's principal value of largest size. A coupling is the size of eQVzz/h, for the isotope's tabulated quadrupole moment Q (Stone, IAEA, INDC(NDS)-0833, 2021). A site's number counts its element's sites in the structure's order."], "caution": "Some of these results are doubtful; see the notes after them.", "values": {"sites": {"Mg": {"Vzz_1e21_V_per_m2": -0.17, "asymmetry": 0.0, "Vzz_axis": "along c (towards a neighbouring Ni)", "isotope": "25Mg", "quadrupole_coupling_size_MHz": 0.813, "highest_NQR_line_MHz": 0.244}, "Ni1": {"Vzz_1e21_V_per_m2": null}, "Ni2": {"Vzz_1e21_V_per_m2": null}, "Si": {"Vzz_1e21_V_per_m2": 3.19, "asymmetry": 0.0}}}, "structure": {"cell": {"a": 3.904, "c": 11.132}, "sites": [["Mg", "2b", 0, 0, 0.25], ["Ni", "2a", 0, 0, 0], ["Ni", "4f", "1/3", "2/3", 0.12], ["Si", "4f", "1/3", "2/3", 0.5885]], "relaxed_in": "r²SCAN", "starting_structure": "a calculated one from the Alexandria database"}, "ground_state": {"method": "r²SCAN", "program": "dft", "energy_above_hull_meV_per_atom": 24, "magnetic_order": "none"}, "notes_on_the_results": {"notes": ["In 10²¹ V/m², Vzz comes out as +0.86 (asymmetry 0.00) at Ni1 and −0.31 (asymmetry 0.00) at Ni2. That isn't given as a value, since it changes much with the k-points.", "At Si, a coarser mesh of k-points may change the gradient by up to a quarter, or by 0.04 × 10²¹ V/m² where it is small."]}, "run_times": {"this_property": ["r²SCAN single point with electric field gradients (12 atoms, 1,536 k-points): 8 s on 16 vCPUs (AMD EPYC).", "r²SCAN single point with electric field gradients (12 atoms, 845 k-points): 17 s on 4 vCPUs (AMD EPYC).", "Together these used 3.3 vCPU-minutes."]}}